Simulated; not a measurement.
{"formula": "ZnAl2S4", "space_group": "Fd-3m", "property": "surface energy and band edges", "of": {"face": "(1 0 0)", "terminations": ["half a plane of Zn, with 2 S at 1.16 Å beneath it as cut", "half a plane of Zn, with 2 S at 1.16 Å beneath it as cut"]}, "method": {"name": "r²SCAN on a slab, with HSE06 for the band edges that are marked so", "program": "dft", "known_error": "In our tests on ten faces, ionisation energies were on average 0.4 eV off in HSE06 and 0.8 in r²SCAN, and up to 1.1 and 1.7 too low (MgO), and seven faces' affinities 0.3 and 0.4 eV off on average, and up to 0.9 and 1.2; the surface energy is untested."}, "notes": ["The band edges are the crystal's own, and leave out the face's states in the gap, which either side may hold.", "The cut leaves half of one plane on each side, and a face that ends in a whole plane can have very different values.", "The cut breaks 8.0 Al–S (2.41 Å) and 4.0 Zn–S (2.33 Å) bonds per nm², for the two new faces together.", "The slab's two sides end in the same planes, but their atoms may lie differently, so its energy and stress are their means, and any pair of numbers has one for each.", "The slab is bare and stoichiometric. A learned potential (PET-OMat) chose its cut and starting positions, from which r²SCAN relaxed it, with its middle held. A reconstruction may have been missed.", "The remaining notes are on the crystal's structure and ground state.", "The gap in r²SCAN is typically 20 to 30% too narrow, by our tests."], "caution": "Some of these results are doubtful; see the notes after them.", "structure": {"origin_choice": 2, "cell": {"a": 10.017}, "sites": [["Zn", "8a", 0.125, 0.125, 0.125], ["Al", "16d", 0.5, 0.5, 0.5], ["S", "32e", 0.2593, 0.2593, 0.2593]], "relaxed_in": "r²SCAN", "starting_structure": "a measured one from the Crystallography Open Database", "slab": {"atoms": 112, "thickness_A": 20.0, "surface_cell": {"a": 7.08, "b": 14.17, "gamma": 90.0}}}, "values": {"mean_surface_energy_J_per_m2": 0.64, "ionisation_energy_eV": [6.57, 6.57], "electron_affinity_eV": [3.66, 3.65], "ionisation_energy_hse06_eV": [6.95, 6.94], "electron_affinity_hse06_eV": [3.51, 3.51], "filled_surface_states_above_valence_top_eV": 0.84, "empty_surface_states_below_conduction_bottom_eV": 0.22, "mean_tensile_surface_stress_averaged_over_directions_N_per_m": 0.5, "outer_atoms_move_out_from_slab_middle_A": [{"Zn": -1.11}, {"Zn": -1.05}]}, "ground_state": {"method": "r²SCAN", "program": "dft", "energy_above_hull_meV_per_atom": 0, "magnetic_order": "none"}, "notes_on_the_results": {"notes": ["Relaxing moves Zn atoms by up to 1.1 Å, so the values are of a face that has rearranged, and may no longer end as it was cut."]}, "run_times": {"this_property": ["The learned potential PET-OMat, first guess at the structure, which DFT may not use (14 atoms): 8 s on 4 vCPUs (AMD EPYC).", "The learned potential PET-OMat, screening and relaxations of candidate slabs, 4 runs (at most 128 atoms): from 78 s (1 face) to 5.7 min (8 faces) on 16 vCPUs, summing to 12 min.", "r²SCAN single point, 14 runs: from 18 s (84 atoms, 2 k-points, cell with vacuum) to 3.2 min (84 atoms, 40 k-points, cell with vacuum) on 16 vCPUs (AMD EPYC), summing to 16 min.", "r²SCAN single point, 8 runs: from 6 s (14 atoms, 48 k-points) to 2.0 min (14 atoms, 880 k-points) on 4 vCPUs, summing to 6.0 min.", "r²SCAN single point (84 atoms, 6 k-points, cell with vacuum): 4 s on one H100 GPU.", "r²SCAN relaxation in a fixed cell (84 atoms, 6 k-points, cell with vacuum, 6 steps): 5 s on one H100 GPU.", "r²SCAN relaxation in a fixed cell, 5 runs (cell with vacuum): from 31 s (56 atoms, 6 k-points, 5 steps) to 2.5 min (168 atoms, 4 k-points, 6 steps) on 16 vCPUs (AMD EPYC), summing to 7.3 min.", "r²SCAN single point with band energies, 3 runs (bands at 14 k-points, cell with vacuum): from 90 s (84 atoms, 6 k-points) to 3.9 min (168 atoms, 4 k-points) on 16 vCPUs (AMD EPYC), summing to 7.8 min.", "r²SCAN single point with band energies, 2 runs (14 atoms, bands at 1 k-point): 8 s (3×3×3 k-mesh) and 9 s (4×4×4 k-mesh) on 4 vCPUs (AMD EPYC).", "HSE06 single point with band energies (14 atoms, 4×4×4 k-mesh, bands at 1 k-point): 24 s on 16 vCPUs (Intel Xeon).", "HSE06 single point, 3 runs (cell with vacuum): from 5.8 min (56 atoms, 2 k-points) to 9.6 min (84 atoms, 2 k-points) on 16 vCPUs (AMD EPYC), summing to 21 min.", "Together these used 18 vCPU-hours and 9 s of an H100.", "These runs were for 5 cuts of its faces together."]}}